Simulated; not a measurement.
{"formula": "Zn2SnO4", "space_group": "P4_122", "property": "point defect", "of": {"defect": "Al on Zn's site", "site": ["Zn", "4a", 0, 0.2249, 0]}, "method": {"name": "HSE06 supercell at one k-point, with the atoms relaxed from where r²SCAN left them after a search in PBEsol, and corrected for its size, with r²SCAN's changes of energy in a larger supercell of 280 atoms", "program": "VASP 6.6.1, with our DFT code for the band gap and the permittivities, and pydefect 0.10.1 for the correction", "known_error": "Twenty donors' levels were 0.13 eV from measured ones on average, but the eight deeper than 0.1 eV were 0.3 off and the worst 1.2; those tests had no larger supercell and no relaxation in the hybrid."}, "notes": ["Only the nearest neighbours are listed, so longer bonds may be left out. An element's sites are numbered in the order in which the structure lists them.", "The remaining notes are on the crystal's structure and ground state.", "The gap of an oxide of Zn, Cd, In or tetravalent Sn in r²SCAN is often half the real one."], "caution": "Some of these results are doubtful; see the notes after them.", "structure": {"cell": {"a": 6.133, "c": 8.615}, "sites": [["Zn", "4a", 0, 0.2249, 0], ["Zn", "4c", 0.2538, 0.2538, 0.375], ["Sn", "4b", 0.5, 0.234, 0], ["O", "8d", 0.0102, 0.2554, 0.7561], ["O", "8d", 0.2574, 0.4776, 0.9901]], "relaxed_in": "r²SCAN", "starting_structure": "a calculated one from the Alexandria database"}, "values": {"host_band_gap_eV": 3.32, "stable_charges": [1, 0], "transition_levels": [{"charges": "+1/0", "above_valence_band_eV": 3.29, "below_conduction_band_eV": 0.03, "kind": "shallow donor"}]}, "ground_state": {"method": "r²SCAN", "program": "our DFT code", "energy_above_hull_meV_per_atom": 8, "magnetic_order": "none"}, "notes_on_the_results": {"notes": ["Charges from +1 to −1 were calculated, in a supercell of 112 atoms whose images lie 12.2 Å apart. There, at one mean-value k-point, away from Γ, VASP relaxed 19 defect structures with PBEsol, and then, with r²SCAN, the best at each charge that the defect held. A relaxation stops, often at its first step in the second functional, once it is predicted to gain under 4 meV more in the first or 8 meV in the second, and that gain is counted. One that runs out of steps may have up to 50 meV left. The size correction (after Kumagai and Oba) uses a static permittivity of 11.0. Each of two sites of Zn had its own search through the charges. The numbers here are for the site Zn1, on which the defect costs least in r²SCAN, to within 0.05 eV, at a charge of +1.", "VASP then relaxed the perfect cell and two of the defect's structures in HSE06, on the same lattice. The perfect cell's atoms moved by up to 0.02 Å, which gained 0.13 eV, and the defect's structures were given the same moves beforehand. The valence-band top is the perfect cell's highest level, moved by r²SCAN's step from its k-point to the true top. The gap of 3.32 eV is HSE06's by our DFT code on r²SCAN's structure, plus the 0.06 eV by which relaxing widened it at the cell's k-point. These values leave out spin–orbit coupling, which hardly changes the ground state's gap.", "With r²SCAN, VASP also relaxed the states that are stable or nearly so in a larger supercell, of 280 atoms whose images lie 16.2 Å apart, and corrected them likewise. That changed their energies by −0.02 eV at +1. HSE06 wasn't run in that cell, and its energies at those charges are given the same changes.", "As the Fermi level rises through the gap, the defect's charge goes from +1 to 0. (+1/0) is shallow: no deeper state of its electron was found, and a hydrogen-like model with a calculated band mass of 0.25 free-electron masses binds it by roughly 0.028 eV. No negative state was found to be stable in the gap.", "Counting from the valence-band top, the study from r²SCAN's energies, in HSE06's gap of 3.26 eV on r²SCAN's structure, has (+1/0) shallow, about 0.028 eV from the conduction-band bottom by a hydrogen-like model.", "At a charge of +1, it has 6 O at 1.91 to 2.01 Å, where Zn had 6 O at 2.05 to 2.21 Å.", "In HSE06 some of the charge is in a band at a charge of 0, so that state is left out.", "The defect's own relaxation in HSE06 gained 0.01 eV at +1.", "At a charge of −1 the extra electrons spread widely from each of the search's usual starting structures that settled in PBEsol, whose conduction band lies too low. So four distorted starting structures were relaxed again at a k-point where that band lies 0.85 eV higher. None gave a settled structure with those electrons localised in the gap. A DX centre isn't ruled out.", "The levels on the other site are only for information, and are from r²SCAN's energies in the first supercell, counted from HSE06's valence-band top. On Zn2 it costs 0.47 eV more in mid-gap, and has (+1/0) shallow, about 0.028 eV from the conduction-band bottom by a hydrogen-like model.", "These further numbers aren't settled. A state at a charge of 0 isn't counted, since some of the charge is in a band. If it is counted, then by HSE06's own states, at +1 and 0, (+1/0) lies 0.37 eV inside the conduction band. The energy of so spread an electron depends on the cell. At its one k-point, the perfect crystal's lowest empty level lies 0.65 eV above the conduction-band bottom, and the electron gains up to 0.10 eV by exchange with itself.", "A shallow level's depth isn't the hybrid's own, since the model takes its mass and permittivity from the study in r²SCAN. HSE06 often makes so wide a gap too narrow, by a few tenths of an eV or, in the widest, by over 2 eV, so levels may lie further from one edge or both than is given, and one just inside the true gap may be missed."]}, "run_times": {"this_property": ["Our DFT code, HSE06 single point with band energies (28 atoms, 32 k-points, bands at 2 k-points): 2.3 min on 16 vCPUs (AMD EPYC).", "Our DFT code, r²SCAN single point with band energies (28 atoms, 64 k-points, bands at 4 k-points): 20 s on 4 vCPUs (AMD EPYC).", "Our DFT code, r²SCAN DFPT Γ-point phonons, permittivity and Born charges with their ground state (28 atoms, 54 k-points, further k-points of its own for the field's response): 2.7 min on 16 vCPUs (AMD EPYC).", "pydefect, finite-size charge corrections, 19 runs: 2 to 4 s each on 4 vCPUs, summing to 52 s.", "Its runs, timed or not, include those on the perfect crystal, and the semilocal search for the defect's structures."]}}